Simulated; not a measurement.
{"formula": "Ti3Mn2Al3", "space_group": "Immm", "property": "magnetic ground state among collinear orders", "method": {"name": "r²SCAN", "program": "dft", "known_error": "On metals of V to Ni other than oxides and halides in our tests, it told rightly whether a magnet has a net moment or is an antiferromagnet in 82 of 96, made strong magnets' net moments 14% too large on average, and gave moments to 13 of 22 that have no magnetic order. Its competing phases and elements may have used any of our builds. Put on one zero, their energies agreed within 0.13 meV per atom in nine of ten, but about one magnetic run in fifty ended in another state."}, "notes": ["The moments are spins alone, and a site's is that within a sphere whose radius is about 0.4 of its atom's shortest bond.", "A label such as Ti1 counts that element's sites, in the structure's order.", "Moments that are too large can reverse the polarisation's sign, as they do in iron.", "In our tests r²SCAN made most magnetic metals' net moments too large, a few by over half. A weak moment can be several times too large, and even a large one may not be real."], "caution": "Some of these results are doubtful; see the notes after them.", "structure": {"cell": {"a": 3.948, "b": 3.998, "c": 15.534}, "sites": [["Ti", "2a", 0, 0, 0], ["Ti", "4j", 0.5, 0, 0.1302], ["Mn", "4i", 0, 0, 0.247], ["Al", "2c", 0.5, 0.5, 0], ["Al", "4j", 0.5, 0, 0.3659]], "relaxed_in": "r²SCAN", "starting_structure": "a calculated one from the Alexandria database"}, "values": {"magnetic_order": "ferrimagnetic", "kind_of_order_is_decided_in_this_method": true, "net_moment_μB_per_formula_unit": 1.05, "magnetisation_T": 0.1, "site_moments_μB": {"Ti1": 0.57, "Ti2": [0.78, -0.58], "Mn": [3.15, -3.09], "Al2": [0.04, -0.04]}, "spin_polarisation_at_fermi_level_percent": -1, "list_of_orders": [{"order": "the ground state's order (spins opposed in none of the Mn–Mn pairs at 2.82 Å, none at 3.98 Å and all at 7.63 Å)", "energy_meV_per_magnetic_atom": -9.3}, {"order": "parallel spins on Mn with Ti2 opposed", "energy_meV_per_magnetic_atom": 0}, {"order": "spins opposed in half of the Mn–Mn pairs at 2.82 Å, none at 3.98 Å and none at 7.63 Å", "energy_meV_per_magnetic_atom": 68}, {"order": "spins opposed in half of the Mn–Mn pairs at 2.82 Å, none at 3.98 Å and all at 7.63 Å", "energy_meV_per_magnetic_atom": 77}, {"order": "spins opposed in all of the Mn–Mn pairs at 2.82 Å, none at 3.98 Å and none at 7.63 Å", "energy_meV_per_magnetic_atom": 229}]}, "ground_state": {"method": "r²SCAN", "program": "dft", "energy_above_hull_meV_per_atom": 37}, "notes_on_the_results": {"notes": ["By their coarse meshes of k-points, the list's energies can be several meV off.", "The polarisation is averaged over about 0.1 eV, and is negative since it favours the minority spin.", "Spins are parallel out to 6.31 Å, and opposed in all of the Mn–Mn pairs at 7.67 Å and in all at 7.86 Å.", "This is the lowest state found from 16 collinear starts. The list's distances and energies, per Mn, are from rougher runs with fewer k-points, on the structure relaxed from parallel spins. With the two compared states relaxed and with the full k-points, this state lies 11.1 meV per Mn below the state whose large Mn spins are parallel. The list leaves out further states, from +101 up.", "In its magnetic order, a distortion shifts atoms by up to 0.02 Å, which is averaged out in the structure that is given."]}}